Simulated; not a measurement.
{"formula": "CePtGa3", "space_group": "I4mm", "property": "a calculation that gave no result", "of": {"calculation": "small strains"}, "method": {"name": "small strains, for the crystal as relaxed in r²SCAN", "program": "The DFT code for the ground state"}, "notes": ["The remaining notes are on the crystal's structure and ground state.", "r²SCAN leaves the 4f electron of trivalent Ce at the Fermi level, which can make an insulator a metal. A partly filled 4f shell has several states in r²SCAN, and a calculation can end in one that is up to 0.1 eV per atom above the lowest.", "r²SCAN can give a metal moments that are too large, or that the real one lacks, and can choose the wrong order."], "caution": "The crystal's structure or ground state is in some doubt; see the notes after the results.", "structure": {"cell": {"a": 4.323, "c": 10.498}, "sites": [["Ce", "2a", 0, 0, 0], ["Pt", "2a", 0, 0, 0.3575], ["Ga", "2a", 0, 0, 0.5901], ["Ga", "4b", 0, 0.5, 0.2391]], "relaxed_in": "r²SCAN", "starting_structure": "a calculated one from the Open Quantum Materials Database"}, "ground_state": {"method": "r²SCAN", "program": "dft", "energy_above_hull_meV_per_atom": 6, "magnetic_order": "antiferromagnetic", "kind_of_order_is_decided_in_this_method": false}, "notes_on_the_results": {"notes": ["A strained cell's electrons did not reach self-consistency.", "The remaining notes are on the crystal's structure and ground state.", "The crystal lies 6 meV per atom above another structure of this formula, one built by analogy in space group Cmcm.", "The magnetic order is undecided, since the lowest states are too close to rank with confidence."]}, "run_times": {"this_calculation": ["r²SCAN relaxation in a fixed cell for the elastic constants, 5 runs (10 atoms, 11×11×11 k-mesh, spin-polarised): from 23 min (4 steps) to 40 min (5 steps) on 16 vCPUs (AMD EPYC), summing to 2.4 h.", "r²SCAN relaxation in a fixed cell for the elastic constants, with its SCF unconverged, 6 runs (10 atoms, 11×11×11 k-mesh, spin-polarised): 42 to 78 min each on 16 vCPUs (AMD EPYC), summing to 5.5 h.", "Together these used 127 vCPU-hours."]}}